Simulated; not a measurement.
{"formula": "Ca6Au3Ge5", "space_group": "Cm", "property": "relaxed structure and formation energy", "method": {"name": "r²SCAN", "program": "dft", "known_error": "On alloys and other crystals with few anions or none in our tests, it missed measured formation enthalpies by 0.05 eV per atom and volumes by 1.5% on average. Its competing phases and elements may have used any of our builds. Put on one zero, their energies agreed within 0.13 meV per atom in nine of ten, but about one magnetic run in fifty ended in another state."}, "notes": ["A learned potential took the relaxation's first steps, and DFT finished it. No distortion of lower symmetry was looked for, except any that an order of spins or orbitals brings, so the crystal may be unstable against one.", "The values with spin–orbit coupling rest on a further run, with no atom moved. All the others leave it out.", "The hull is built from a list of measured and predicted phases of these elements, in the same method. Most of those were relaxed by a learned potential and then loosely by DFT, which in a few left the potential's cell as it was.", "In our tests the cohesive energies of 22 transition metals missed by 0.4 eV per atom on average, and a compound carries its elements' errors in proportion.", "The states at the Fermi level are averaged over about 0.1 eV.", "A label such as Ca1 counts that element's sites, in the structure's order.", "The formation energy is relative to fcc Ca, fcc Au and diamond Ge.", "Our list of phases has no other structure of this formula, so none was compared."], "values": {"formation_energy_eV_per_atom": -0.78, "energy_above_hull_meV_per_atom": 6, "cohesive_energy_eV_per_atom": 3.79, "band_gap_eV": 0.0, "states_at_fermi_level_per_eV_per_atom": 0.36, "unenhanced_sommerfeld_coefficient_mJ_per_K2_per_mol_of_atoms": 0.86, "density_g_per_cm3": 6.05, "volume_Å3_per_atom": 23.41, "magnetic_order": "none", "formation_energy_with_spin_orbit_eV_per_atom": -0.788, "band_gap_with_spin_orbit_eV": 0.0, "states_at_fermi_level_with_spin_orbit_per_eV_per_atom": 0.37, "dimensions_of_bonding": 3, "is_polar": true, "nearest_neighbours_Å": {"Ge–Ge": 2.54, "Au–Ge": 2.59, "Ca–Au": 3.07, "Ca–Ge": 3.07}, "neighbours": {"Ca1 and Ca4": "7 Ge at 3.07 to 3.19 Å and 6 Ca at 3.61 to 3.92 Å", "Ca2": "6 Au at 3.07 to 3.35 Å, 5 Ge (2 at 3.17, 1 at 3.22 and 2 at 3.39 Å) and 2 Ca at 3.63 and 3.69 Å", "Ca3": "7 Au at 3.09 to 3.57 Å, 4 Ge (2 at 3.11 and 2 at 3.20 Å) and 4 Ca (1 at 3.60, 1 at 3.69 and 2 at 3.92 Å)", "Ca5": "3 Au (1 at 3.10 and 2 at 3.16 Å), 5 Ge (1 at 3.13, 2 at 3.17 and 2 at 3.21 Å) and 6 Ca (1 at 3.60, 1 at 3.63 and 4 at 3.92 Å)", "Ca6": "6 Ge (1 at 3.09, 3 at 3.12 and 2 at 3.21 Å), 2 Au at 3.13 Å and 6 Ca at 3.61 to 3.96 Å", "Au1": "3 Ge (2 at 2.60 and 1 at 2.64 Å), 6 Ca at 3.13 to 3.35 Å and 1 Au at 3.15 Å", "Au2": "1 Ge at 2.59 Å, 3 Au (2 at 2.78 and 1 at 3.15 Å) and 6 Ca (5 at 3.07 to 3.16 and 1 at 3.57 Å)", "Au3": "2 Ge at 2.62 and 2.79 Å, 2 Au at 2.78 Å and 6 Ca at 3.09 to 3.35 Å", "Ge1 and Ge4": "2 Ge at 2.54 to 2.57 Å (104° apart) and 7 Ca at 3.11 to 3.19 Å", "Ge2 and Ge3": "1 Ge at 2.54 to 2.57 Å, 1 Au at 2.62 to 2.64 Å (Ge–Ge–Au 104 to 108°) and 7 Ca at 3.07 to 3.21 Å", "Ge5": "4 Au (1 at 2.59, 2 at 2.60 and 1 at 2.79 Å) and 6 Ca at 3.09 to 3.39 Å"}, "lowest_mixture_of_other_formulas": [{"formula": "Ca3AuGe3", "space_group": "C2/m", "share_of_atoms": 0.75, "formation_energy_eV_per_atom": -0.773, "structure_is_from": "Alexandria"}, {"formula": "CaAu", "space_group": "P2_1/m", "share_of_atoms": 0.143, "formation_energy_eV_per_atom": -0.853, "structure_is_by_analogy": true}, {"formula": "CaAuGe", "space_group": "Pnma", "share_of_atoms": 0.107, "formation_energy_eV_per_atom": -0.788, "structure_is_from": "the Materials Project"}], "energy_above_that_mixture_meV_per_atom": 6}, "structure": {"cell": {"a": 10.83, "b": 4.494, "c": 14.344, "beta": 110.14}, "sites": [["Ca", "2a", 0, 0, 0], ["Ca", "2a", 0.0615, 0, 0.5382], ["Ca", "2a", 0.1422, 0, 0.3086], ["Ca", "2a", 0.2058, 0, 0.8476], ["Ca", "2a", 0.3451, 0, 0.1553], ["Ca", "2a", 0.8616, 0, 0.696], ["Au", "2a", 0.3537, 0, 0.5426], ["Au", "2a", 0.4922, 0, 0.3825], ["Au", "2a", 0.8385, 0, 0.3081], ["Ge", "2a", 0.4962, 0, 0.8477], ["Ge", "2a", 0.5742, 0, 0.6975], ["Ge", "2a", 0.6301, 0, 0.1465], ["Ge", "2a", 0.7082, 0, 0.9983], ["Ge", "2a", 0.7453, 0, 0.4665]], "relaxed_in": "r²SCAN", "before_relaxation": {"source": "a guess, made by putting other elements into another crystal's structure, and relaxing or resizing it with learned potentials", "space_group": "Cm", "cell": {"a": 10.808, "b": 4.513, "c": 14.378, "beta": 109.76}, "sites": [["Ca", "2a", 0, 0, 0], ["Ca", "2a", 0.0608, 0, 0.5392], ["Ca", "2a", 0.1398, 0, 0.308], ["Ca", "2a", 0.204, 0, 0.8459], ["Ca", "2a", 0.3423, 0, 0.1538], ["Ca", "2a", 0.8621, 0, 0.6973], ["Au", "2a", 0.3514, 0, 0.5429], ["Au", "2a", 0.4913, 0, 0.3823], ["Au", "2a", 0.834, 0, 0.3112], ["Ge", "2a", 0.4955, 0, 0.8487], ["Ge", "2a", 0.5736, 0, 0.6974], ["Ge", "2a", 0.631, 0, 0.1466], ["Ge", "2a", 0.7098, 0, 0.9971], ["Ge", "2a", 0.7432, 0, 0.4663]]}}, "notes_on_the_results": {"notes": ["The relaxed crystal is itself among the listed phases, one built by analogy with a form of Ca₆Ag₃Ge₅.", "No moments survive from a start with parallel spins."]}, "run_times": {"relaxation_and_ground_state": ["The learned potential PET-MAD, first guess at the structure, which DFT may not use (14 atoms): 11 s on 4 vCPUs (Intel Xeon).", "r²SCAN single point, 2 runs (14 atoms): 30 s (120 k-points, light settings) and 44 s (36 k-points, spin-polarised) on 4 vCPUs (AMD EPYC).", "r²SCAN single point, 2 runs (14 atoms): 22 s (120 k-points, spin-polarised, light settings) and 23 s (288 k-points) on 16 vCPUs (AMD EPYC).", "r²SCAN relaxation (14 atoms, 144 k-points, 6 steps): 35 s on 16 vCPUs (AMD EPYC).", "r²SCAN single point with band energies (14 atoms, 144 k-points, bands at 232 k-points): 80 s on 16 vCPUs (AMD EPYC).", "r²SCAN single point with density of states (14 atoms, 98 k-points, 784-point k-mesh for the density of states): 42 s on 16 vCPUs (AMD EPYC).", "r²SCAN+SOC single point with density of states (14 atoms, 98 k-points, 784-point k-mesh for the density of states): 2.7 min on 16 vCPUs (AMD EPYC).", "Together these used 1.7 vCPU-hours."]}}